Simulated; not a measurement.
{"formula": "La2CoPd3As4", "space_group": "P-4m2", "property": "orbital make-up of the electronic states", "method": {"name": "r²SCAN, with Löwdin's projections of the states", "program": "our DFT code", "known_error": "In our tests on 61 crystals, our DFT code and VASP agreed within 0.05 eV on a centre and 1 point on a share nine times in ten, but another choice of orbitals often changes a share by 10 to 60% of itself, and typically moves a centre by 0.1 eV, or by 0.3 for an early metal's d and 0.7 for a metal's p."}, "notes": ["Our DFT code projects the states on free atoms' orbitals, made orthogonal by Löwdin's method, and our own script averages over energy, so counts and shares are approximate.", "A shell's centre is the mean energy of the middle 80% of its filled states, over all its element's atoms, and its marks are the means around their 10% and 90% points. Its count includes its share of the bonds, so a formally empty shell has one too.", "Energies are from the Fermi level, and states are counted down to −12 eV, or −17 for La 5d, As 4s and As 4p. A shell may have gaps between its marks, so its centre is a mean and needn't be a level. Weight in a distant band can pull a mark far out, and the centre too.", "Densities of states are of both spins, and are converged to about 5%, except beside narrow peaks and in dips. Those at the Fermi level are averaged over about 0.1 eV, so beside a steep edge they take in its tail.", "The rest of the states lies in shells that aren't named, such as most elements' outer s, or in no orbital, as between the atoms. Most metals' empty p shells aren't projected on, so their neighbours' counts and shares take in part of that weight.", "The d shell of La is wide enough to take in part of the neighbours' states, so its weight in the filled states and at the Fermi level can be too high.", "The f shell of La is empty in the free atom, so its count is mixed in from other states, and its weight in the filled states and at the Fermi level depends much on the projection.", "The remaining notes are on the crystal's structure and ground state.", "r²SCAN puts the magnetic metals Cr, Fe and Co too low in energy beside many of their compounds, so one that has been made can seem unstable, most of all where that element is among its competing phases.", "r²SCAN can give a metal moments that are too large, or that the real one lacks, and can choose the wrong order."], "caution": "The crystal's structure or ground state is in some doubt; see the notes after the results.", "values": {"filled_shells": {"La 5d": {"electrons_per_atom": 2.1, "centre_eV": -2.83, "lower_mark_eV": null, "upper_mark_eV": -0.5}, "La 4f": {"electrons_per_atom": 0.2, "centre_eV": -1.89, "lower_mark_eV": -5.1, "upper_mark_eV": -0.3}, "Co 3d": {"electrons_per_atom": 7.7, "centre_eV": -2.3, "lower_mark_eV": -4.0, "upper_mark_eV": -0.8}, "Pd 4d": {"electrons_per_atom": 9.2, "centre_eV": -3.84, "lower_mark_eV": -5.6, "upper_mark_eV": -1.9}, "As 4s": {"electrons_per_atom": 1.6, "centre_eV": -11.58, "lower_mark_eV": -12.7, "upper_mark_eV": -5.5}, "As 4p": {"electrons_per_atom": 3.6, "centre_eV": -3.92, "lower_mark_eV": -6.2, "upper_mark_eV": -1.0}}, "states_at_the_fermi_level_per_eV_per_atom": 0.26, "mean_states_per_eV_per_atom_in_ranges_from_the_fermi_level": {"−1.5 to 0 eV": 0.57, "−0.3 to 0 eV": 0.3, "0 to 0.3 eV": 0.29, "0 to 1.5 eV": 0.4}, "shares_at_the_fermi_level_percent": {"As 4p": 35, "La 5d": 21, "Pd 4d": 19, "Co 3d": 11, "La 4f": 6, "As 4s": 3, "the rest": 6}, "states_at_the_fermi_level_per_eV_per_atom_of_its_element": {"La 5d": 0.27, "La 4f": 0.075, "Co 3d": 0.28, "Pd 4d": 0.16, "As 4s": 0.019, "As 4p": 0.22}}, "structure": {"cell": {"a": 4.4, "c": 9.956}, "sites": [["La", "2g", 0, 0.5, 0.247], ["Co", "1a", 0, 0, 0], ["Pd", "1b", 0.5, 0.5, 0], ["Pd", "2g", 0, 0.5, 0.6214], ["As", "1c", 0.5, 0.5, 0.5], ["As", "1d", 0, 0, 0.5], ["As", "2g", 0, 0.5, 0.8724]], "relaxed_in": "r²SCAN", "starting_structure": "a calculated one from the Alexandria database"}, "ground_state": {"method": "r²SCAN", "program": "our DFT code", "energy_above_hull_meV_per_atom": 48, "magnetic_order": "antiferromagnetic", "kind_of_order_is_decided_in_this_method": false}, "notes_on_the_results": {"notes": ["Part of La 5d lies far down, among the s bands, which pull its lower mark down to −8.7 eV, so that isn't given as a value.", "Within 1.5 eV of the Fermi level the density of states, per eV and atom and averaged over about 0.1 eV, is highest (0.79) at the lower end of that range. Within 1.5 eV of the Fermi level it is lowest (0.25) at −0.05 eV.", "The remaining notes are on the crystal's structure and ground state.", "The magnetic order is undecided, since the lowest states are too close to rank with confidence."]}, "run_times": {"this_property": ["Our DFT code, r²SCAN single point with density of states (20 atoms, 192 k-points, 900-point k-mesh for the density of states, spin-polarised): 4.3 min on 16 vCPUs (AMD EPYC)."]}}